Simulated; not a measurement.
{"formula": "La4Ge2C", "space_group": "Cmce", "property": "plasma frequency and Fermi velocity", "method": {"name": "r²SCAN", "program": "The DFT code and BoltzTraP2 26.3.1", "known_error": "In our tests on 28 metals, its plasma frequencies missed the measured ones by 13% in the median and were mostly too high, most of all in the magnets Fe and FeSn, at 1.7 and 2.6 times the measured."}, "notes": ["BoltzTraP2 interpolated the bands from 4446 irreducible k-points. The sums over the Fermi surface are at 300 K, without spin–orbit coupling. The plasma frequency is Drude's, unscreened. All electrons are taken to have one mean free path λ, which isn't calculated. Correlations that make electrons heavier are left out."], "caution": "Some of these results are doubtful; see the notes after them.", "values": {"plasma_frequency_eV": 0.65, "rms_fermi_velocity_1e5_m_per_s": 2.78, "resistivity_times_mean_free_path_1e-16_ohm_m2": 337, "lowest_plasma_frequency_eV": 0.3, "highest_plasma_frequency_eV": 0.8, "resistivity_times_mean_free_path_along_best_axis_1e-16_ohm_m2": 225, "resistivity_times_mean_free_path_along_worst_axis_1e-16_ohm_m2": null}, "structure": {"cell": {"a": 6.975, "b": 15.509, "c": 7.497}, "sites": [["La", "8e", 0.25, 0.0241, 0.25], ["La", "8f", 0, 0.1718, 0.9295], ["Ge", "8f", 0, 0.135, 0.5351], ["C", "4a", 0, 0, 0]], "relaxed_in": "r²SCAN", "starting_structure": "a calculated one from the Alexandria database"}, "ground_state": {"method": "r²SCAN", "program": "dft", "energy_above_hull_meV_per_atom": 91, "magnetic_order": "none"}, "notes_on_the_results": {"notes": ["The plasma frequency is 0.80 eV along c, 0.74 along a and 0.30 along b, with a root mean square of 0.65. On their own k-mesh, these sums have 0.061 states per eV and atom at the Fermi level.", "The resistivity times λ is 225 × 10⁻¹⁶ Ω m² along c, 267 along a and 1400 along b, with a harmonic mean of 337. A product of over 999 isn't given as a value, since it is only rough, and the k-mesh's noise can make it far too low.", "In this method it has few carriers, whose number rests on a slight overlap of the bands, so these figures are only rough.", "The remaining notes are on the crystal's structure and ground state.", "The ground state's bands, in r²SCAN, touch or overlap only slightly, and that functional can close a real gap."]}, "run_times": {"this_property": ["r²SCAN single point with band energies, 13 runs (14 atoms, 120 k-points): from 31 s (bands at 42 k-points) to 2.8 min (bands at 1,670 k-points) on 16 vCPUs, summing to 16 min.", "BoltzTraP2, band interpolation and Boltzmann transport, 5 runs (14 atoms, 8 bands): from 3 s (42 irreducible k-points) to 20 s (1,670 irreducible k-points) on 4 vCPUs (AMD EPYC), summing to 35 s.", "BoltzTraP2, band interpolation and Boltzmann transport (14 atoms, 8 bands, 4,446 irreducible k-points): 64 s on 32 vCPUs (Intel Xeon).", "Together these used 5.0 vCPU-hours."]}}